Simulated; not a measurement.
{"formula": "Mo2S3", "space_group": "P2_1/m", "property": "relaxed structure and ground state", "method": {"name": "LDA", "program": "dft", "in_general": "The crystal is relaxed with density functional theory in a plane-wave PAW code, using LDA, the local density approximation, with spin. DFT starts from a learned potential's guess (PET-MAD or PET-OMat) where that lies near the starting structure, and from the starting structure too where the guess goes far. A few collinear magnetic orders are tried wherever a moment survives, and the relaxation keeps the starting symmetry unless such an order lowers it. All this is at 0 K, for perfectly ordered crystals, without zero-point energy, spin–orbit coupling, a Hubbard U or long-range dispersion forces.", "caveats": ["Its PAW files were made for PBE, and in tests two programs' LDA formation energies typically differed by 0.01 eV per atom, and by 0.02 in oxides."]}, "structure": {"cell": {"a": 6.002, "b": 3.14, "c": 8.47, "beta": 102.47}, "sites": [["Mo", "2e", 0.1102, 0.25, 0.1295], ["Mo", "2e", 0.31, 0.25, 0.5103], ["S", "2e", 0.5079, 0.25, 0.2997], ["S", "2e", 0.7229, 0.25, 0.0161], ["S", "2e", 0.9756, 0.25, 0.6572]], "relaxed_in": "LDA", "starting_structure": "a measured one from the Crystallography Open Database", "before_relaxation": {"space_group": "P2_1/m", "cell": {"a": 6.092, "b": 3.208, "c": 8.634, "beta": 102.43}, "sites": [["Mo", "2e", 0.108, 0.25, 0.132], ["Mo", "2e", 0.31, 0.25, 0.509], ["S", "2e", 0.505, 0.25, 0.303], ["S", "2e", 0.729, 0.25, 0.016], ["S", "2e", 0.963, 0.25, 0.661]]}}, "values": {"volume_Å3_per_atom": 15.58, "density_g_per_cm3": 6.14, "formation_energy_eV_per_atom": -0.876, "band_gap_eV": 0.0, "magnetic_order": "none"}, "measured": ["Measured at an unlisted temperature: a = 6.092 Å, b = 3.208 Å, c = 8.634 Å and β = 102.43° (Journal of Solid State Chemistry 2, 188, 1970; COD 1527605). The relaxed volume is 5.4% smaller. In the measured cell, the relaxed fractional coordinates put every atom within 0.09 Å of its measured place."], "notes_on_the_results": {"notes": ["Relaxed Mo₂S₃: space group P2_1/m, 10 atoms in the primitive cell, 15.58 Å³ per atom, 6.14 g/cm³", "Neighbours: Mo1 has 6 S at 2.32 to 2.53 Å and 5 Mo (2 at 2.79, 2 at 3.14 and 1 at 3.19 Å) [MoS₆ octahedron, angles 77 to 107°]. Mo2 has 6 S at 2.34 to 2.58 Å and 5 Mo (2 at 2.80, 2 at 3.14 and 1 at 3.19 Å) [MoS₆ octahedron, uneven bonds, angles 76 to 107°]. S1 has 4 Mo (2 at 2.34, 1 at 2.35 and 1 at 2.51 Å). S2 has 3 Mo (1 at 2.32 and 2 at 2.35 Å). S3 has 5 Mo (2 at 2.52, 2 at 2.53 and 1 at 2.58 Å).", "Formation energy: −0.876 eV per atom, from bcc Mo (space group Im-3m) and orthorhombic S₈ (space group Fddd).", "Magnetism: no moments. No lower state came from starting with parallel spins.", "Band gap (LDA): none, so it is a metal. The density of states at the Fermi level, averaged over about 0.1 eV, is 0.44 per eV per atom."]}, "run_times": {"this_calculation": ["LDA single point, 5 runs (10 atoms): from 5 s (192 k-points, light settings) to 12 s (528 k-points) on 4 vCPUs (AMD EPYC), summing to 39 s.", "LDA relaxation (10 atoms, 240 k-points, 8 steps): 6 s on 16 vCPUs (AMD EPYC).", "LDA single point with band energies (10 atoms, 300 k-points, bands at 396 k-points): 22 s on 16 vCPUs (Intel Xeon).", "Together these used 10 vCPU-minutes."]}}